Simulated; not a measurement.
{"series": "Capture at the levels of As_Si in α-quartz SiO₂", "what_changes": "the charge", "about": "These values are gathered from the members' own records, and the series may have further members that aren't given here. A pair of members is compared in the methods that have both. The methods disagree on it if two put it in opposite orders, each by more than any stated margin, and it's otherwise too close to tell if one is within that margin. Signs are counted likewise. A percentage is null where the mean size is within the margin. Agreement between methods doesn't show that they're right.", "quantities": [{"quantity": "the level above the valence band, in eV", "methods_and_checks": ["DFT, in supercells of 120 to 224 sites, with the screened hybrid HSE06, r²SCAN with 1/ε∞ of exact exchange (DD-r²SCAN), the middle-range hybrid HISS and plain r²SCAN. Each has its own band edges and its own curves, along the line between the two charges' minima. A small v is a vacancy. HSE06's levels passed their lab check, missing 55 measured ones, mostly in Si, Ge and GaN, by 0.13 eV on average (10% of the gap), while HISS's and r²SCAN's failed it. HSE06's differences within a host missed by 0.14 eV, nearly their own mean size, its only three in oxides were about 0.4 eV too shallow, and no gate oxide or silicon nitride was checked."], "members": [{"member": "(+1/0)", "note": "0 is never the stable charge. Its own record has further notes.", "HSE06": 4.47, "DD-r²SCAN": 6.29, "HISS": 5.35, "r²SCAN": 3.41}, {"member": "(0/-1)", "note": "0 is never the stable charge. Its own record has further notes.", "HSE06": 4.34, "DD-r²SCAN": 6.19, "HISS": 5.07, "r²SCAN": 3.48}], "agreement": {"margin": 0.03, "all methods": {"on_each_member's_sign": {"agree": 2, "disagree": 0}, "on_each_pair's_order": {"agree": 0}}, "DD-r²SCAN against HSE06": {"on_each_member's_sign": {"agree": 2, "disagree": 0}, "on_each_pair's_order": {"disagree": 0}, "mean_difference": 1.84, "mean_absolute_difference_as_percent_of_the_mean_size": 41.7, "mean_absolute_difference_in_changes_between_members_as_percent_of_their_mean_size": 23.1}, "HISS against HSE06": {"on_each_member's_sign": {"agree": 2, "disagree": 0}, "on_each_pair's_order": {"disagree": 0}, "mean_difference": 0.805, "mean_absolute_difference_as_percent_of_the_mean_size": 18.3, "mean_absolute_difference_in_changes_between_members_as_percent_of_their_mean_size": 115.4}, "r²SCAN against HSE06": {"on_each_member's_sign": {"agree": 2, "disagree": 0}, "on_each_pair's_order": {"agree": 0}, "mean_difference": -0.96, "mean_absolute_difference_as_percent_of_the_mean_size": 21.8, "mean_absolute_difference_in_changes_between_members_as_percent_of_their_mean_size": 153.8}}}, {"quantity": "the mean of the two charges' relaxation energies, in eV", "methods_and_checks": ["DFT, in supercells of 120 to 224 sites, with the screened hybrid HSE06, r²SCAN with 1/ε∞ of exact exchange (DD-r²SCAN), the middle-range hybrid HISS and plain r²SCAN. Each has its own band edges and its own curves, along the line between the two charges' minima. A small v is a vacancy. These missed their lab check: 20 in HSE06, mostly in GaN, were too large by 0.17 eV on average (53% of their mean), as an offset and not a factor, though changes within a host were good to 28%."], "members": [{"member": "(+1/0)", "note": "0 is never the stable charge. Its own record has further notes.", "HSE06": 2.62, "DD-r²SCAN": 3.06, "HISS": 2.95, "r²SCAN": 2.47}, {"member": "(0/-1)", "note": "0 is never the stable charge. Its own record has further notes.", "HSE06": 1.7, "DD-r²SCAN": 1.87, "HISS": 1.85, "r²SCAN": 1.61}], "agreement": {"margin": 0.03, "all methods": {"on_each_member's_sign": {"agree": 2, "disagree": 0}, "on_each_pair's_order": {"disagree": 0}}, "DD-r²SCAN against HSE06": {"on_each_member's_sign": {"agree": 2, "disagree": 0}, "on_each_pair's_order": {"disagree": 0}, "mean_difference": 0.305, "mean_absolute_difference_as_percent_of_the_mean_size": 14.1, "mean_absolute_difference_in_changes_between_members_as_percent_of_their_mean_size": 29.3}, "HISS against HSE06": {"on_each_member's_sign": {"agree": 2, "disagree": 0}, "on_each_pair's_order": {"disagree": 0}, "mean_difference": 0.24, "mean_absolute_difference_as_percent_of_the_mean_size": 11.1, "mean_absolute_difference_in_changes_between_members_as_percent_of_their_mean_size": 19.6}, "r²SCAN against HSE06": {"on_each_member's_sign": {"agree": 2, "disagree": 0}, "on_each_pair's_order": {"disagree": 0}, "mean_absolute_difference_as_percent_of_the_mean_size": 5.6, "mean_absolute_difference_in_changes_between_members_as_percent_of_their_mean_size": 6.5}}}, {"quantity": "the classical barrier to capturing a hole, in eV, where the level is in the gap and the curves give one under 2.5", "methods_and_checks": ["DFT, in supercells of 120 to 224 sites, with the screened hybrid HSE06, r²SCAN with 1/ε∞ of exact exchange (DD-r²SCAN), the middle-range hybrid HISS and plain r²SCAN. Each has its own band edges and its own curves, along the line between the two charges' minima. A small v is a vacancy. These missed their lab check: half of 16 in HSE06 were 0.12 to 2.3 eV where the measured activation energy is under 0.09, so a high one doesn't show that the real capture is slow."], "members": [{"member": "(+1/0)", "note": "0 is never the stable charge. Its own record has further notes."}, {"member": "(0/-1)", "note": "0 is never the stable charge. Its own record has further notes."}]}]}